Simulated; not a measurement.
{"formula": "BaAu2Al4", "space_group": "Pnma", "property": "Bader charges", "method": {"name": "r²SCAN, with Bader's analysis of the density", "program": "our DFT code", "known_error": "In our tests on over 100 crystals, our DFT code's and VASP's mean charges of an element differed by 0.01 e in the median, and by about 0.3 e at most, in perchlorates, where our DFT code's match a calculation with all the electrons."}, "notes": ["Sites are numbered by element in the order of the structure's list, and are given only where an element's atoms differ by 0.05 e or more.", "A Bader charge is not an oxidation state: in a salt it's usually smaller, and in an alloy it also counts how the atoms share the space.", "Our own script averages the atoms' charges, and gives any maximum of the density on a bond between two like atoms of a non-metal or metalloid to those atoms.", "Electrons between the atoms, as in an electride, count as an atom's unless the density has a maximum there.", "The values leave out spin–orbit coupling."], "structure": {"cell": {"a": 17.766, "b": 4.32, "c": 7.627}, "sites": [["Ba", "4c", 0.112, 0.25, 0.0069], ["Au", "4c", 0.2359, 0.25, 0.5332], ["Au", "4c", 0.4608, 0.25, 0.8316], ["Al", "4c", 0.0953, 0.25, 0.492], ["Al", "4c", 0.2997, 0.25, 0.2172], ["Al", "4c", 0.3075, 0.25, 0.8392], ["Al", "4c", 0.4567, 0.25, 0.1956]], "relaxed_in": "r²SCAN", "starting_structure": "a calculated one from the Alexandria database"}, "values": {"mean_charges_e": {"Ba": 1.22, "Au": -3.06, "Al": 1.23}, "charges_of_unlike_sites_e": {"Au1": -3.31, "Au2": -2.82, "Al1": 1.51, "Al2": 1.19, "Al3": 1.51, "Al4": 0.7}, "mean_basin_volumes_Å3": {"Ba": 26.6, "Au": 35.7, "Al": 12.1}}, "ground_state": {"method": "r²SCAN", "program": "our DFT code", "energy_above_hull_meV_per_atom": 0, "magnetic_order": "none"}, "run_times": {"this_property": ["Our DFT code, r²SCAN single point with Bader charges (28 atoms, 160 k-points): 55 s on 16 vCPUs (Intel Xeon)."]}}